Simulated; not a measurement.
{"formula": "PtO2", "space_group": "P6_3mc", "property": "refractive index and optical absorption", "method": {"name": "r²SCAN+rVV10 by independent particles, moved to HSE06's gap, without excitons, local fields, phonons or spin–orbit coupling", "program": "dft", "known_error": "In our tests on 54 crystals with direct gaps over 1.2 eV, it missed the refractive index measured below the gap by 3% on average, while Abbe numbers were about a quarter too high, and absorption near the edge was often only half the measured."}, "notes": ["Local fields would lower the index and the absorption most for light polarised perpendicular to its layers. In our tests on four layered semiconductors, that index less the one within the layers was 0.2 to 0.6 too high, so a large birefringence may be half the real one, and a small one many times too small or of the wrong sign. If p, d or f levels of Pt form a band edge, spin–orbit coupling mixes them, which can brighten a weak or forbidden transition, though not one that parity forbids.", "If this gap lies between the filled and the empty d levels of Pt, excitations within that shell can absorb light far below it.", "The onsets share the error of HSE06's gap. We have no test on such crystals, and in our tests on nine compounds of Pd, Pt or Ir without moments, none an oxide, fluoride or chloride, HSE06 missed the measured gap by 0.3 eV on average, either way.", "Coordinates of k are in the reciprocal axes of the conventional cell.", "The remaining notes are on the crystal's structure and ground state.", "In our tests on compounds of Rh, Ir, Pd, Pt or Au with oxygen or a halogen, the gap in r²SCAN+rVV10 was typically 30 to 50% narrower than HSE06's, which may itself be too wide."], "caution": "Some of these results are doubtful; see the notes after them.", "structure": {"cell": {"a": 3.118, "c": 8.246}, "sites": [["Pt", "2b", "1/3", "2/3", 0], ["O", "2a", 0, 0, 0.1133], ["O", "2b", "1/3", "2/3", 0.387]], "relaxed_in": "r²SCAN+rVV10", "starting_structure": "a calculated one from the Materials Project"}, "values": {"refractive_index_at_long_wavelengths": 2.64, "electronic_permittivity": 6.94, "refractive_index_at_589_nm": 2.78, "refractive_index_at_589_nm_by_polarisation": {"across c": 2.99, "along c": 2.28}, "birefringence_at_long_wavelengths": 0.63, "birefringence_at_589_nm": 0.714, "abbe_number": 15, "onset_of_direct_absorption_at_1_per_μm_eV": 3.66, "onset_above_band_gap_eV": 0.61, "onset_of_direct_absorption_at_10_per_μm_eV": 3.83, "direct_absorption_at_589_nm_per_μm": 0, "efficiency_of_an_ideal_solar_cell_0.5_μm_thick_by_direct_absorption_percent": 0.6}, "ground_state": {"method": "r²SCAN+rVV10", "program": "dft", "energy_above_hull_meV_per_atom": 73, "magnetic_order": "none"}, "notes_on_the_results": {"notes": ["Every transition is moved up by 1.32 eV, which makes the least direct gap 3.64 eV, as in HSE06. The band gap in HSE06 is 3.05 eV, and without phonons nothing is absorbed between the two.", "The transition across r²SCAN+rVV10's least direct gap, at a point near k = (0.27, 0, 0), is weak: its Kane energy 2|p|²/m is 0.15 eV, as a mean over polarisations (0.08 across c and 0.31 along c). The first transition at that point whose mean Kane energy is 1 eV or more lies 2.05 eV higher.", "The polarisations' onsets lie close together: their spread, from where one reaches 1 per μm to where all do, is 0.04 eV.", "Up to 11 eV, the mean ε₂, smoothed, has 5 peaks, of which the lowest in energy and the most prominent are 9.0 at 4.2 eV, 9.2 at 4.9 eV, 14 at 6.3 eV and 7.6 at 9.0 eV.", "Sunlight (AM1.5G) offers 1.6 mA/cm² above the band gap of 3.05 eV, of which a film 500 nm thick on a mirror, with no reflection at its front, absorbs 0.2 by direct transitions. With only the radiative loss of a perfect absorber with that gap, a film's efficiency would be 0.6%. With so indirect a gap a real film also absorbs with a phonon's help, as silicon does, and could be far more efficient.", "Spin–orbit coupling, which is left out, narrows the least direct gap by 0.12 eV, and may move the onsets by as much.", "The remaining notes are on the crystal's structure and ground state.", "The crystal lies 73 meV per atom above another structure of this formula, a measured one (COD 1530633) in space group Pnnm."]}, "run_times": {"this_property": ["HSE06 single point with band energies (6 atoms, 192 k-points, bands at 7 k-points): 17 s on 16 vCPUs (AMD EPYC).", "r²SCAN+rVV10 single point with independent-particle optics, 2 runs (6 atoms, 324 k-points): 10 s (1 k-point for the optics, 19 empty bands) and 2.2 min (27 empty bands) on 4 vCPUs (AMD EPYC).", "Together these used 14 vCPU-minutes."]}}